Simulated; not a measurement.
{"formula": "Rb2HgSnTe4", "space_group": "I-42m", "property": "lattice thermal conductivity", "of": {"temperature_K": 300}, "method": {"name": "the phonons' Boltzmann equation with three-phonon, four-phonon and isotope scattering, and wave-like tunnelling between branches, on forces from r²SCAN+rVV10", "program": "The DFT code, phono3py 4.13 and FourPhonon 1.3, with our own scripts for the force constants", "known_error": "In our test of r²SCAN near 300 K on 44 crystals that are bonded in three dimensions, it lay typically 13% above single crystals' measured values and 50% above polycrystals', and one in ten was off by a factor of 2."}, "notes": ["The conductivity is a mean over directions, for the perfect lattice as it is at 0 K, whether or not that survives to this temperature.", "The force constants were fitted to the forces in 140 randomly displaced supercells, with Born charges found by perturbation theory with r²SCAN.", "The strongest bonds set the cubic forces' share, which says little of a loosely held atom.", "The carriers' medians are weighted by the heat that each mode carries, and that of the free path needn't be the product of the other two. These medians follow whichever modes still carry the heat, so more scattering can raise them.", "Branches are counted from the lowest at each wavevector.", "The phonons' mesh has 1,458 wavevectors, and a listed mode's share of the heat is that of all its equivalent wavevectors together. The modes nearest Γ also stand for the longer waves that the mesh misses, so their shares, and those of the lowest frequencies, depend on the mesh.", "Tunnelling between branches is in the conductivity, and is left out of the shares of the heat and of the medians.", "Wavevectors q are in the reciprocal axes of the conventional cell.", "The values leave out spin–orbit coupling.", "The remaining notes are on the crystal's structure and ground state.", "Without spin–orbit coupling, a narrow gap in r²SCAN+rVV10 of a compound of Sb, Te, Hg or Tl can be too wide as well as too narrow.", "With spin–orbit coupling a gap in r²SCAN+rVV10 is usually too narrow, so it needn't be nearer the real one than the gap without."], "values": {"conductivity_W_per_m_K": 0.68, "conductivity_by_axis_W_per_m_K": {"a": 0.53, "b": 0.53, "c": 0.97}, "isotopically_pure_conductivity_W_per_m_K": 0.68, "conductivity_in_100_nm_grains_W_per_m_K": 0.53, "conductivity_by_axis_within_one_100_nm_grain_W_per_m_K": {"a": 0.4, "b": 0.4, "c": 0.78}, "frequency_below_which_heat_is_carried_in_100_nm_grains_cm-1": {"50%": 29, "90%": 70}, "percent_of_heat_by_the_lowest_three_branches_in_100_nm_grains": 60, "lattice_thermal_diffusivity_mm2_per_s": 0.59, "isochoric_heat_capacity_MJ_per_m3_K": 1.14, "heat_carriers": {"median_free_path_nm": 15, "median_speed_km_per_s": 1.2, "median_lifetime_ps": 11, "percent_of_heat_capacity_that_carries_half_the_heat": 1.0}, "frequency_below_which_heat_is_carried_cm-1": {"50%": 21, "90%": 63}, "percent_of_heat_by_frequency_cm-1": {"0 to 10": 9, "10 to 20": 37, "20 to 30": 16, "30 to 40": 10, "40 to 50": 11, "50 to 60": 5, "60 to 70": 4, "70 to 80": 3, "over 80": 5}, "percent_of_heat_by_branch": {"1": 18, "2": 24, "3": 27, "4": 4, "5": 9, "6": 3, "7 to 24": 15}, "modes_that_carry_the_most_heat": [{"branch": 3, "at": "q = (1/9, 0, 0)", "equivalent_wavevectors": 4, "frequency_cm-1": 10, "speed_km_per_s": 2.3, "lifetime_ps": 71, "percent_of_heat": 4.3}, {"branch": 2, "at": "q = (1/9, 0, 1/9)", "equivalent_wavevectors": 8, "frequency_cm-1": 10, "speed_km_per_s": 1.6, "lifetime_ps": 77, "percent_of_heat": 4.1}, {"branch": 3, "at": "q = (0, 0, 1/9)", "equivalent_wavevectors": 2, "frequency_cm-1": 15, "speed_km_per_s": 2.9, "lifetime_ps": 65, "percent_of_heat": 3.8}, {"branch": 3, "at": "q = (1/9, 0, 1/9)", "equivalent_wavevectors": 8, "frequency_cm-1": 16, "speed_km_per_s": 2.5, "lifetime_ps": 24, "percent_of_heat": 3.3}, {"branch": 2, "at": "q = (1/9, 1/9, 1/9)", "equivalent_wavevectors": 8, "frequency_cm-1": 12, "speed_km_per_s": 1.5, "lifetime_ps": 59, "percent_of_heat": 2.5}, {"branch": 2, "at": "q = (1/9, 0, 0)", "equivalent_wavevectors": 4, "frequency_cm-1": 6, "speed_km_per_s": 1.3, "lifetime_ps": 110, "percent_of_heat": 2.2}, {"branch": 1, "at": "q = (1/9, 0, 0)", "equivalent_wavevectors": 4, "frequency_cm-1": 5, "speed_km_per_s": 1.3, "lifetime_ps": 110, "percent_of_heat": 2.1}, {"branch": 2, "at": "q = (2/9, 1/9, 1/9)", "equivalent_wavevectors": 16, "frequency_cm-1": 16, "speed_km_per_s": 1.4, "lifetime_ps": 30, "percent_of_heat": 1.9}], "heat_capacity_weighted_anharmonic_linewidth_percent_of_frequency": 3.7, "cubic_forces_at_classical_thermal_displacements_percent_of_harmonic": 24, "four_phonon_percent_of_heat_carrying_phonons_scattering": 12, "tunnelling_percent_of_conductivity": 11}, "structure": {"cell": {"a": 8.789, "c": 7.418}, "sites": [["Rb", "4c", 0, 0.5, 0], ["Hg", "2a", 0, 0, 0], ["Sn", "2b", 0, 0, 0.5], ["Te", "8i", 0.1726, 0.1726, 0.2615]], "relaxed_in": "r²SCAN+rVV10", "starting_structure": "a measured one from the Crystallography Open Database"}, "ground_state": {"method": "r²SCAN+rVV10", "program": "dft", "energy_above_hull_meV_per_atom": 0, "magnetic_order": "none"}, "notes_on_the_results": {"notes": ["The conductivity would be 13% higher without four-phonon scattering, and unchanged in the relaxation-time approximation.", "Our own correction for the longest sound waves, which phono3py's mesh samples poorly, gives 10% of the conductivity.", "The grains' walls are taken to scatter every phonon. The conductivity in grains includes 0.07 W/(m K) of tunnelling, which was calculated again with the walls' scattering added to the modes' widths. The values by axis within one grain include tunnelling.", "Tunnelling isn't calculated again for the mean values without four-phonon scattering and with one isotope of each element, but is held at 0.07 W/(m K).", "By the fitted force constants, the lowest optical mode at Γ is 29 cm⁻¹, with 49% of its kinetic energy on Hg, 29% on Te and 15% on Rb; and the lowest mode of the waves that double the cell, at q = (1/2, 1/2, 0), is 24 cm⁻¹, moving the atoms mostly along c, with 53% of its kinetic energy on Te, 27% on Hg and 13% on Sn. Under 40 cm⁻¹ the fit can be off by tens of cm⁻¹, and can hide a weak instability. A mode can be low because its atoms are heavy, so these shares needn't show which atom is held most loosely.", "A separate calculation of its harmonic spectrum, by frozen waves, found no imaginary mode at its own wavevectors."]}, "run_times": {"this_property": ["Drawing of randomly displaced supercells: 3 s on 4 vCPUs (AMD EPYC).", "r²SCAN+rVV10 single point, 142 runs: from 6 s (24 atoms, 9 k-points) to 26 s (40 atoms, 2×2×2 k-mesh) on 16 vCPUs (AMD EPYC), summing to 33 min.", "r²SCAN+rVV10 single point, 2 runs (24 atoms, 2×2×2 k-mesh): 19 to 27 s each on 4 vCPUs (AMD EPYC).", "r²SCAN DFPT permittivity and Born charges with their ground state (8 atoms, 5×5×5 k-mesh, further k-points of its own for the field's response): 29 s on 16 vCPUs (AMD EPYC).", "phono3py and FourPhonon, phonon Boltzmann transport with three-phonon scattering and randomly sampled four-phonon processes, after a fit of force constants to given forces (8 atoms, 1,458 three-phonon q-points): 3.4 min on 16 vCPUs (AMD EPYC).", "Together these used 10 vCPU-hours."]}}